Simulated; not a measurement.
{"formula": "ZnCO3", "space_group": "R-3c", "property": "Seebeck coefficient against doping and temperature", "of": {"carriers": "holes"}, "method": {"name": "Boltzmann equation at a constant relaxation time, on r²SCAN's bands with spin–orbit coupling", "program": "The DFT code and BoltzTraP2 26.3.1"}, "notes": ["BoltzTraP2 interpolated the bands from 229 k-points that symmetry leaves distinct, and misses further points near the edges by about 1 meV.", "Each mass is that of one parabolic band with as many holes and the same conductivity or Seebeck coefficient.", "The values without an axis are for grains of all orientations side by side.", "While one sign of carrier conducts, the coefficient depends on how the relaxation time changes with energy, and not on its length. The second set of values has scattering in proportion to the density of states, which in doped crystals missed measurements by more, nearly always falling short, and sometimes had the wrong sign.", "Doping only moves the Fermi level in the static crystal's bands, which is crude at 10²¹ per cm³. Phonon drag and polarons are left out, and whether the crystal can be so doped or so heated isn't calculated.", "The remaining notes are on the crystal's structure and ground state.", "The gap in r²SCAN is typically 20 to 30% too narrow, by our tests."], "caution": "Some of these results are doubtful; see the notes after them.", "structure": {"cell": {"a": 4.65, "c": 14.959}, "sites": [["Zn", "6b", 0, 0, 0], ["C", "6a", 0, 0, 0.25], ["O", "18e", 0.2763, 0, 0.25]], "relaxed_in": "r²SCAN", "starting_structure": "a measured one from the Crystallography Open Database"}, "values": {"net_doping_per_cm3": [1e+18, 1e+19, 1e+20, 1e+21], "seebeck_coefficient_microvolt_per_K": {"300 K": [718, 520, 325, 149], "600 K": [804, 605, 408, 214], "900 K": [842, 644, 445, 248]}, "seebeck_coefficient_with_scattering_by_density_of_states_microvolt_per_K": {"300 K": [656, 458, 264, 102], "600 K": [761, 563, 366, 183], "900 K": [818, 620, 422, 232]}, "seebeck_coefficient_by_axis_microvolt_per_K": {"a": {"300 K": [720, 522, 326, 150], "600 K": [805, 606, 409, 215], "900 K": [843, 645, 447, 250]}, "c": {"300 K": [713, 515, 319, 143], "600 K": [798, 599, 402, 208], "900 K": [834, 636, 438, 240]}}, "conductivity_over_relaxation_time_1e18_per_ohm_m_s": {"300 K": [0.015, 0.15, 1.5, 15], "600 K": [0.014, 0.14, 1.4, 14], "900 K": [0.013, 0.13, 1.3, 13]}, "conductivity_over_relaxation_time_by_axis_1e18_per_ohm_m_s": {"a": {"300 K": [0.019, 0.19, 1.9, 19], "600 K": [0.018, 0.18, 1.8, 17], "900 K": [0.016, 0.16, 1.6, 16]}, "c": {"300 K": [0.0079, 0.079, 0.78, 7.3], "600 K": [0.0068, 0.068, 0.68, 6.5], "900 K": [0.006, 0.06, 0.6, 5.8]}}, "fermi_level_below_the_valence_band_top_eV": {"300 K": [-0.15, -0.09, -0.03, 0.05], "600 K": [-0.36, -0.24, -0.12, 0.01], "900 K": [-0.59, -0.41, -0.23, -0.04]}, "conductivity_mass_in_electron_masses": {"300 K": [1.8, 1.8, 1.8, 1.9], "600 K": [2.0, 2.0, 2.0, 2.1], "900 K": [2.2, 2.2, 2.2, 2.2]}, "seebeck_mass_in_electron_masses": {"300 K": [5.7, 5.7, 5.8, 6.1], "600 K": [5.5, 5.5, 5.5, 5.4], "900 K": [4.9, 5.0, 4.9, 4.8]}, "highest_power_factor_over_relaxation_time_1e10_W_per_m_K2_s": {"300 K": 33, "600 K": 63, "900 K": 78}, "doping_at_that_power_factor_per_cm3": {"300 K": 1e+21, "600 K": 1e+21, "900 K": 1e+21}, "seebeck_coefficient_at_that_power_factor_microvolt_per_K": {"300 K": 149, "600 K": 214, "900 K": 248}, "gap_of_these_bands_eV": 4.41}, "ground_state": {"method": "r²SCAN", "program": "dft", "energy_above_hull_meV_per_atom": 0, "magnetic_order": "none"}, "notes_on_the_results": {"notes": ["The bands have a gap of 4.41 eV, against a gap of 4.41 eV without spin–orbit coupling.", "Within 0.3 eV of their top, the valence bands have maxima at the zone-boundary point k = (0, 0.5, 1) (3 valleys). Here k is in the reciprocal axes of the conventional cell. Valleys with a barrier of under 15 meV between them count as one.", "The highest power factor is sought among the dopings of 10¹⁷ to 10²¹ per cm³ that give the coefficient the carriers' own sign, and leave the Fermi level within 0.5 eV of the gap. At 300, 600 and 900 K it is still rising at one of those limits.", "The remaining notes are on the crystal's structure and ground state.", "Learned potentials relaxed some other structures of this formula and put them higher, and DFT didn't calculate them, so one may still be lower."], "on_the_method": {"known_error": "In our only tests with gaps over 1 eV in r²SCAN, on three oxides and TiCoSb, whose gaps reach 2.2 eV, it fell short of all 14 measured coefficients, typically by a third."}}, "run_times": {"this_property": ["r²SCAN+SOC single point with band energies, 2 runs (10 atoms, 100 k-points): 8 s (bands at 55 k-points) and 13 s (bands at 198 k-points) on 16 vCPUs (AMD EPYC).", "r²SCAN+SOC single point with band energies (10 atoms, 100 k-points, bands at 16 k-points): 13 s on 4 vCPUs (AMD EPYC).", "BoltzTraP2, band interpolation and Boltzmann transport (10 atoms, 7 bands, 229 irreducible k-points): 8 s on 4 vCPUs (AMD EPYC).", "BoltzTraP2, band interpolation and search for valleys (10 atoms, 7 bands, 229 irreducible k-points): 5 s on 4 vCPUs (AMD EPYC).", "Together these used 7.3 vCPU-minutes."]}}